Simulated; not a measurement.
{"material": "P-6m2 TaN(10-10) on I4/m Nb₅Se₄(110)", "family": "joints between two conductors", "design": {"substrate": "Nb5Se4", "film": "TaN P-6m2", "fit": 1}, "method": "One abrupt interface between two stoichiometric slabs in vacuum, at 0 K, with the film strained to the substrate. Indices are on the axes of each space group's standard setting. Each crystal was relaxed beforehand in r²SCAN+rVV10 in VASP. The learned potential PET-MAD ranked its faces and endings, and with D3 chose the arrangement, and but for magnetic metals and some other magnets set the film's thinning and inner displacements and each slab's far face, which DFT holds as they are. r²SCAN+rVV10 in our DFT code (PAW, 480 eV, dipole correction) relaxed up to 6 Å on each side of the interface, and the same atoms of each slab alone, for up to three pairs of endings. The values are those of the pair with the highest work of separation less the cost of its two cuts, which is the potential's less what the bare slabs gain in DFT.", "check_against_measurements": {"summary": "The works were compared with published values for 30 pairs. The 6 pairs of solid elements, whose values rest on estimated surface energies, were 0.27 J/m² off (root mean square), but the 24 of a metal on a carbide, nitride or boride, mostly measured as liquid drops and then raised by 28% (the median by which the solid metals' calculated surface energies exceed their liquids' measured surface tensions), were 1.3 J/m² too high on average, and their differences hardly beat predicting none (1.15 against 1.26 J/m²). The work functions of 41 faces, nearly all of elements, were 0.31 eV off, and 0.11 eV too low on average. Works between other compounds, and the distance, are unchecked. About a fifth of the library was added after this comparison: most of its magnets, ordered alloys and semimetals, every crystal of over 24 atoms, and those with Pr, Nd or a noble gas.", "properties": {"work of separation": {"bar": "missed, with an error in a change of 1.18 J/m², against a bar of 0.45 and 1.44 for predicting no change", "least_change_taken_as_resolved": "1.45 J/m²"}, "contact potential": {"bar": "missed, with an error in a change of 0.41 eV, against a bar of 0.30 and 0.82 for predicting no change", "least_change_taken_as_resolved": "0.45 eV"}}}, "warnings": ["Nothing tests how far the two crystals would react in time, or whether this interface could be grown. Other faces, endings or oxygen contents can give very different values."], "substrate": {"formula": "Nb5Se4", "space_group": "I4/m", "lattice_lengths_A": [9.904, 9.904, 3.444], "face": "(110)", "cells_in_the_ending": 1, "outer_planes_before_relaxing": "NbSe, Se at 0.8 Å, Nb at 1.9 Å, Nb at 2.4 Å", "on_the_relaxed_bare_face": "each element's outermost atom lies at a depth of 0.0 Å for Se and 0.5 Å for Nb", "bare_work_function_eV": 3.71}, "film": {"formula": "TaN", "space_group": "P-6m2", "lattice_lengths_A": [2.931, 2.931, 2.881], "face": "(10-10)", "cells_in_the_ending": 1, "outer_planes_before_relaxing": "N, Ta at 0.8 Å, N at 2.5 Å", "on_the_relaxed_bare_face": "each element's outermost atom lies at a depth of 0.0 Å for N and 0.6 Å for Ta", "note": "The lattice lengths are the unstrained crystal's, and the bare levels the strained film's.", "bare_work_function_eV": 5.53}, "fit": "9 cells of TaN(10-10) on 3 of Nb₅Se₄(110), with [1-219] along [1-13], in 72.4 Å² and 144 atoms; the film is strained by +0.0% and −4.8% in the plane and +1.1% along its normal", "values": {"work_of_separation_J_per_m2": 1.14, "shortest_distance_across_A": 2.22, "contact_potential_eV": 1.82}, "standard_errors": {}, "definitions": {"work_of_separation_J_per_m2": "The energy to part the interface into two relaxed slabs, with the film still strained.", "shortest_distance_across_A": "The shortest distance between an atom of the substrate and one of the film.", "contact_potential_eV": "The film's work function less the substrate's, on the bare faces that join."}, "search": ["the learned potential PET-MAD, with D3's dispersion, relaxed 32 placings, and has a work of separation of 1.21 J/m² for this one", "Nb₅Se₄ ends, before relaxing and in one cell of its face, in NbSe, Se at 0.8 Å, Nb at 1.9 Å, Nb at 2.4 Å", "TaN ends, before relaxing and in one cell of its face, in N, Ta at 0.8 Å, N at 2.5 Å"], "other_endings": [], "bonding": "shortest distance across 2.22 Å (N–Nb, the film's atom first); contacts within 1.17 times their covalent radii and 0.7 Å of both atoms' shortest: N–Nb 5.5 per nm² at 2.22–2.49 Å, Ta–Se 1.4 per nm² at 3.31 Å", "structure": {"cell_A": [[5.166, 7.003, 0.0], [-5.166, 7.003, 0.0], [0.0, 0.0, 38.4]], "symbols": "Se Nb Se Nb Nb Nb Se Nb Se Se Nb Se Nb Nb Nb Se Nb Se Se Nb Se Nb Nb Nb Se Nb Se Se Nb Se Nb Nb Nb Se Nb Se Se Nb Se Nb Nb Nb Se Nb Se Se Nb Se Nb Nb Nb Se Nb Se Ta N Ta N Ta N Ta N Ta N Ta N Ta N Ta N Ta N Ta N Ta N Ta N Ta N Ta N Ta N Ta N Ta N Ta N Ta N Ta N Ta N Ta N Ta N Ta N Ta N Ta N Ta N Ta N Ta N Ta N Ta N Ta N Ta N Ta N Ta N Ta N Ta N Ta N Ta N Ta N Ta N Ta N Ta N Ta N Ta N", "substrate_atoms": 54, "positions_from_the_learned_potential_A": [[-3.44, 5.51, 6.74], [1.72, 7.5, 7.17], [0.0, 9.45, 7.44], [0.0, 11.71, 8.69], [0.0, 6.94, 9.16], [1.72, 9.25, 9.54], [1.72, 11.6, 10.73], [0.0, 13.53, 11.36], [-0.0, 8.57, 11.48], [0.0, 12.44, 13.72], [0.0, 7.48, 13.85], [1.71, 9.42, 14.42], [-3.44, 4.75, 15.62], [-1.73, 7.01, 16.08], [-0.0, 9.29, 16.45], [0.06, 11.66, 17.72], [-3.34, 6.52, 18.71], [1.72, 8.55, 18.24], [3.44, 5.51, 6.74], [-1.72, 7.5, 7.17], [1.72, 2.45, 7.44], [1.72, 4.7, 8.69], [-3.44, 6.94, 9.16], [-1.72, 9.25, 9.54], [-1.72, 11.6, 10.73], [1.72, 6.52, 11.36], [-3.44, 8.57, 11.48], [1.72, 5.44, 13.72], [-3.44, 7.48, 13.85], [-1.73, 9.41, 14.44], [3.46, 4.77, 15.63], [0.01, 13.99, 16.09], [-3.46, 9.3, 16.46], [1.71, 4.67, 17.67], [3.47, 6.49, 18.38], [-1.76, 8.57, 18.27], [-0.0, 5.51, 6.74], [0.0, 0.49, 7.17], [-1.72, 2.45, 7.44], [-1.72, 4.7, 8.69], [3.45, 6.94, 9.16], [0.0, 2.24, 9.54], [-0.0, 4.59, 10.73], [-1.72, 6.52, 11.36], [3.44, 8.57, 11.48], [-1.72, 5.44, 13.72], [3.44, 7.48, 13.85], [-0.0, 2.4, 14.42], [-0.0, 4.74, 15.6], [1.71, 7.0, 16.06], [3.46, 9.29, 16.44], [-1.69, 4.66, 17.66], [-0.02, 6.6, 18.38], [-0.05, 1.55, 18.27], [1.86, 6.51, 31.66], [-0.15, 6.89, 30.78], [1.0, 7.67, 29.09], [-1.01, 8.06, 28.23], [1.86, 6.5, 26.53], [-0.14, 6.89, 25.67], [1.01, 7.66, 23.97], [-0.99, 8.05, 23.13], [0.15, 8.85, 21.4], [-0.12, 6.89, 20.56], [-1.58, 11.18, 31.66], [1.57, 4.56, 30.78], [2.73, 5.34, 29.09], [0.71, 5.73, 28.23], [-1.58, 11.17, 26.53], [1.58, 4.56, 25.67], [2.72, 5.34, 23.96], [0.71, 5.72, 23.1], [1.87, 6.5, 21.36], [1.58, 4.53, 20.72], [0.14, 8.84, 31.66], [-1.87, 9.23, 30.78], [-0.72, 10.01, 29.09], [2.44, 3.39, 28.23], [0.14, 8.84, 26.53], [-1.87, 9.23, 25.67], [-0.72, 10.0, 23.97], [2.43, 3.39, 23.13], [-1.58, 11.17, 21.36], [-1.86, 9.24, 20.79], [-0.43, 4.95, 31.66], [-2.44, 5.34, 30.78], [-1.29, 6.11, 29.09], [-3.3, 6.5, 28.23], [-0.43, 4.95, 26.53], [-2.44, 5.34, 25.67], [-1.29, 6.11, 23.96], [-3.3, 6.5, 23.11], [-2.14, 7.27, 21.39], [-2.51, 5.37, 20.56], [1.29, 2.62, 31.66], [-0.72, 3.0, 30.78], [0.43, 3.78, 29.09], [-1.58, 4.17, 28.23], [1.29, 2.61, 26.53], [-0.72, 3.0, 25.67], [0.43, 3.78, 23.96], [-1.59, 4.17, 23.1], [-0.41, 4.93, 21.34], [-0.72, 3.0, 20.72], [-2.15, 7.28, 31.66], [-4.17, 7.67, 30.78], [-3.01, 8.45, 29.09], [0.14, 1.83, 28.23], [-2.15, 7.28, 26.53], [-4.16, 7.67, 25.67], [-3.01, 8.44, 23.97], [0.15, 1.82, 23.1], [1.3, 2.61, 21.38], [-4.08, 7.62, 20.62], [4.16, 8.06, 31.66], [2.15, 8.45, 30.78], [3.3, 9.23, 29.09], [1.29, 9.62, 28.23], [4.16, 8.06, 26.53], [2.15, 8.45, 25.67], [3.31, 9.22, 23.96], [1.29, 9.62, 23.13], [2.44, 10.4, 21.36], [2.17, 8.47, 20.81], [0.72, 12.73, 31.66], [3.87, 6.12, 30.78], [5.02, 6.89, 29.09], [3.01, 7.28, 28.23], [0.72, 12.73, 26.53], [3.87, 6.11, 25.67], [5.03, 6.89, 23.96], [3.03, 7.28, 23.11], [4.16, 8.07, 21.36], [3.85, 6.13, 20.54], [2.44, 10.4, 31.66], [0.43, 10.78, 30.78], [1.58, 11.56, 29.09], [-0.43, 11.95, 28.23], [2.44, 10.39, 26.53], [0.43, 10.78, 25.67], [1.58, 11.56, 23.96], [-0.45, 11.95, 23.11], [0.71, 12.71, 21.37], [0.43, 10.75, 20.72]], "relaxed_positions_A": [[-3.44, 5.51, 6.74], [1.72, 7.5, 7.17], [0.0, 9.45, 7.44], [0.0, 11.71, 8.69], [0.0, 6.94, 9.16], [1.72, 9.25, 9.54], [1.72, 11.6, 10.73], [0.0, 13.53, 11.36], [0.0, 8.57, 11.48], [0.0, 12.44, 13.72], [0.0, 7.48, 13.85], [1.72, 9.43, 14.49], [-3.44, 4.79, 15.66], [-1.73, 7.03, 16.11], [-0.0, 9.32, 16.5], [0.04, 11.69, 17.75], [-3.41, 6.61, 18.65], [1.75, 8.58, 18.31], [3.44, 5.51, 6.74], [-1.72, 7.5, 7.17], [1.72, 2.45, 7.44], [1.72, 4.7, 8.69], [-3.44, 6.94, 9.16], [-1.72, 9.25, 9.54], [-1.72, 11.6, 10.73], [1.72, 6.52, 11.36], [-3.44, 8.57, 11.48], [1.72, 5.44, 13.72], [-3.44, 7.48, 13.85], [-1.73, 9.42, 14.51], [3.46, 4.79, 15.65], [0.01, 14.02, 16.11], [-3.44, 9.32, 16.53], [1.72, 4.7, 17.69], [3.44, 6.55, 18.45], [-1.72, 8.57, 18.35], [-0.0, 5.51, 6.74], [0.0, 0.49, 7.17], [-1.72, 2.45, 7.44], [-1.72, 4.7, 8.69], [3.45, 6.94, 9.16], [0.0, 2.24, 9.54], [0.0, 4.59, 10.73], [-1.72, 6.52, 11.36], [3.44, 8.57, 11.48], [-1.72, 5.44, 13.72], [3.44, 7.48, 13.85], [0.01, 2.42, 14.49], [-0.0, 4.78, 15.62], [1.72, 7.03, 16.07], [3.45, 9.33, 16.49], [-1.69, 4.73, 17.71], [0.04, 6.65, 18.45], [-0.05, 1.55, 18.33], [1.84, 6.54, 31.75], [-0.17, 6.92, 30.88], [0.98, 7.7, 29.19], [-1.03, 8.09, 28.32], [1.84, 6.53, 26.63], [-0.17, 6.92, 25.76], [0.99, 7.7, 24.05], [-1.01, 8.08, 23.19], [0.13, 8.89, 21.48], [-0.14, 6.92, 20.64], [-1.6, 11.21, 31.75], [1.55, 4.59, 30.88], [2.71, 5.37, 29.19], [0.69, 5.76, 28.32], [-1.6, 11.2, 26.63], [1.56, 4.59, 25.76], [2.7, 5.37, 24.05], [0.69, 5.76, 23.17], [1.84, 6.53, 21.44], [1.54, 4.56, 20.82], [0.12, 8.87, 31.75], [-1.89, 9.26, 30.88], [-0.74, 10.04, 29.19], [2.42, 3.42, 28.32], [0.12, 8.87, 26.63], [-1.89, 9.26, 25.76], [-0.74, 10.04, 24.06], [2.41, 3.42, 23.2], [-1.61, 11.2, 21.46], [-1.89, 9.27, 20.88], [-0.45, 4.98, 31.75], [-2.47, 5.37, 30.88], [-1.31, 6.14, 29.19], [-3.33, 6.53, 28.32], [-0.45, 4.98, 26.63], [-2.46, 5.37, 25.76], [-1.31, 6.14, 24.04], [-3.32, 6.53, 23.18], [-2.16, 7.3, 21.47], [-2.54, 5.41, 20.66], [1.27, 2.65, 31.75], [-0.74, 3.03, 30.88], [0.41, 3.81, 29.19], [-1.6, 4.2, 28.32], [1.27, 2.64, 26.63], [-0.74, 3.03, 25.76], [0.4, 3.81, 24.05], [-1.61, 4.21, 23.18], [-0.44, 4.96, 21.43], [-0.75, 3.04, 20.83], [-2.17, 7.32, 31.75], [-4.19, 7.7, 30.88], [-3.04, 8.48, 29.19], [0.12, 1.86, 28.32], [-2.18, 7.31, 26.63], [-4.18, 7.7, 25.76], [-3.03, 8.48, 24.06], [0.13, 1.86, 23.18], [1.28, 2.64, 21.47], [-4.09, 7.65, 20.71], [4.14, 8.09, 31.75], [2.13, 8.48, 30.88], [3.28, 9.26, 29.19], [1.27, 9.65, 28.32], [4.14, 8.09, 26.63], [2.13, 8.48, 25.76], [3.28, 9.26, 24.05], [1.27, 9.65, 23.21], [2.41, 10.44, 21.46], [2.15, 8.5, 20.92], [0.7, 12.76, 31.75], [3.85, 6.15, 30.88], [5.0, 6.92, 29.19], [2.99, 7.31, 28.32], [0.69, 12.76, 26.63], [3.85, 6.14, 25.76], [5.0, 6.92, 24.05], [3.0, 7.31, 23.18], [4.13, 8.1, 21.45], [3.81, 6.16, 20.62], [2.42, 10.43, 31.75], [0.4, 10.82, 30.88], [1.56, 11.59, 29.19], [-0.45, 11.98, 28.32], [2.42, 10.42, 26.63], [0.41, 10.81, 25.76], [1.55, 11.6, 24.05], [-0.47, 11.99, 23.18], [0.69, 12.74, 21.45], [0.39, 10.79, 20.81]], "largest_force_eV_per_A": 0.072}, "run_times": ["structure search with the learned potential PET-MAD and D3 (144 atoms): 279 s on 16 vCPUs (AMD EPYC).", "r²SCAN+rVV10 relaxation of a slab in our DFT code, 3 runs (54 to 144 atoms): 43 to 454 s each on 16 vCPUs (AMD EPYC, Intel Xeon).", "r²SCAN+rVV10 single point of a slab in our DFT code, 3 runs (54 to 144 atoms): 28 to 290 s each on 16 vCPUs (AMD EPYC, Intel Xeon)."]}